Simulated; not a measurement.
{"formula": "MgZnS2", "space_group": "P-4m2", "property": "band gap", "method": {"name": "HSE06, without phonons or spin–orbit coupling, but for the values that name the coupling", "program": "dft", "known_error": "In our tests on 150 semiconductors to which it gave 1 to 4 eV, HSE06 missed the measured gap by 0.3 eV on average, and was up to about 1 eV too narrow in ionic ones."}, "structure": {"cell": {"a": 3.901, "c": 5.545}, "sites": [["Mg", "1a", 0, 0, 0], ["Zn", "1c", 0.5, 0.5, 0.5], ["S", "2g", 0, 0.5, 0.2626]], "relaxed_in": "r²SCAN", "starting_structure": "a calculated one from the Materials Project"}, "values": {"band_gap_eV": 3.81, "gap_type": "direct", "valence_top_at": "Γ", "conduction_bottom_at": "Γ", "least_direct_gap_eV": 3.81, "band_gap_with_spin_orbit_eV": 3.78}, "ground_state": {"method": "r²SCAN", "program": "dft", "energy_above_hull_meV_per_atom": 31, "band_gap_eV": 3.23, "magnetic_order": "none"}, "notes_on_the_results": {"notes": ["The gap with spin–orbit coupling is HSE06's, less the 0.03 eV that the coupling takes from the gap in r²SCAN on this structure."]}, "run_times": {"this_property": ["HSE06 single point (4 atoms, 64 k-points): 9 s on 16 vCPUs (AMD EPYC).", "r²SCAN+SOC single point with band energies (4 atoms, 96 k-points, with a search for the band edges): 23 s on 4 vCPUs (AMD EPYC).", "Together these used 3.9 vCPU-minutes.", "Of these, the runs added for a study of the band edges with spin–orbit coupling used 92 vCPU-seconds."]}}